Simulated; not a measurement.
{"formula": "Ni(VO)2(PO4)2·4H2O", "space_group": "I4/m", "property": "phonon spectrum", "method": {"name": "harmonic phonons by finite displacements in r²SCAN+U", "program": "The DFT code for the forces and phonopy 4.13 for the interpolation, with our own scripts for the force constants and sums", "known_error": "In our tests of r²SCAN on magnetic insulators, mostly with a U, the highest optical frequency at Γ, without any longitudinal shift, was typically 1% from the measured one and at worst 35% (17 crystals), and the entropy, which lacks the spins' part, up to 22% too low (4)."}, "notes": ["The force constants are from frozen waves at 4 distinct wavevectors, on a superlattice that is at least 12 Å across.", "The LO–TO splitting is from Born charges and ε∞ found by perturbation theory with PBEsol+U, on the crystal as relaxed in PBEsol+U, with a U of 6.2 eV on Ni and 2.4 eV on V, so the longitudinal modes and the highest frequency are less sure than the rest.", "The optical frequencies at Γ are without the shift of the longitudinal modes.", "The sums over the modes are given whether or not the crystal survives to each temperature, and leave out anharmonicity, thermal expansion and the spins' part.", "An instability between the calculated wavevectors could be missed, as could a weak one to a uniform strain.", "The Debye temperature is that of a Debye spectrum with the same mean frequency, and can lie far from the usual one, which rests on the sound waves.", "The dispersion's lines are in the reciprocal axes of the conventional cell, and run from Γ up to the wave that doubles the primitive cell. A point with * is interpolated, which is least sure for the lowest branches, and can make a real mode imaginary. At ζ = 0 the longitudinal modes have their shift for that direction.", "Wavevectors q are in the reciprocal axes of the conventional cell.", "The remaining notes are on the crystal's structure and ground state.", "In our tests on oxides, the gap in r²SCAN with a U missed measured ones by 0.5 eV on average, and was about as often too wide as too narrow.", "r²SCAN+U can choose the wrong magnetic order, or give one to a crystal that really has none."], "caution": "The crystal's structure or ground state is in some doubt; see the notes after the results.", "values": {"has_imaginary_modes": false, "highest_frequency_cm-1": 3613, "optical_frequencies_at_gamma_cm-1": [95, 101, 101, 117, 117, 145, 148, 194, 194, 194, 207, 207, 214, 224, 234, 234, 235, 235, 236, 252, 261, 261, 279, 287, 301, 301, 311, 366, 380, 391, 391, 424, 424, 439, 439, 450, 500, 511, 511, 522, 544, 544, 555, 574, 577, 577, 633, 669, 769, 769, 788, 842, 855, 867, 867, 897, 974, 989, 1000, 1007, 1007, 1010, 1011, 1011, 1032, 1118, 1599, 1599, 1612, 1633, 3462, 3467, 3467, 3502, 3511, 3511, 3519, 3525], "highest_longitudinal_frequency_at_gamma_cm-1": 3613, "frequencies_at_zone_boundary_cm-1": {"q = (0, 0, 1)": [53, 53, 80, 80, 108, 118, 136, 144, 144, 151, 155, 188, 188, 210, 210, 214, 214, 230, 233, 239, 239, 255, 260, 270, 270, 271, 277, 301, 301, 319, 361, 388, 395, 395, 426, 426, 433, 433, 440, 508, 521, 521, 537, 545, 545, 566, 570, 570, 606, 644, 681, 768, 768, 776, 855, 863, 867, 867, 891, 973, 988, 999, 1006, 1006, 1009, 1014, 1014, 1040, 1149, 1599, 1599, 1611, 1633, 3468, 3468, 3471, 3505, 3510, 3510, 3513, 3597], "q = (1/2, 0, 1/2)": [57, 72, 103, 108, 113, 120, 130, 154, 158, 163, 166, 188, 195, 205, 214, 215, 222, 222, 233, 238, 240, 243, 248, 254, 255, 291, 295, 312, 353, 353, 379, 390, 397, 400, 403, 418, 421, 439, 439, 507, 511, 529, 529, 541, 544, 556, 562, 569, 570, 664, 667, 766, 773, 812, 830, 855, 870, 877, 886, 985, 986, 1001, 1003, 1009, 1010, 1017, 1027, 1109, 1130, 1599, 1600, 1619, 1620, 3465, 3468, 3475, 3492, 3511, 3512, 3525, 3534], "q = (1/2, 1/2, 0)": [61, 86, 104, 110, 116, 126, 138, 151, 174, 178, 182, 184, 200, 203, 204, 224, 228, 230, 238, 240, 241, 253, 253, 269, 269, 318, 333, 334, 336, 336, 363, 365, 380, 394, 398, 431, 436, 442, 448, 509, 515, 525, 529, 529, 542, 547, 562, 567, 569, 665, 668, 753, 806, 807, 820, 863, 866, 874, 885, 990, 990, 991, 991, 1014, 1017, 1019, 1022, 1126, 1142, 1599, 1602, 1616, 1618, 3465, 3468, 3476, 3487, 3510, 3513, 3518, 3530]}, "dispersion_cm-1": {"(ζ, 0, 0)": {"ζ = 0": [0, 0, 0, 95, 101, 101, 117, 117, 145, 148, 194, 194, 194, 207, 207, 214, 224, 234, 234, 235, 236, 236, 252, 261, 261, 279, 287, 301, 306, 311, 366, 380, 391, 404, 424, 424, 439, 450, 500, 505, 511, 511, 522, 544, 552, 555, 574, 577, 577, 633, 669, 769, 777, 788, 842, 855, 867, 867, 897, 974, 989, 1000, 1007, 1010, 1011, 1011, 1032, 1111, 1118, 1599, 1602, 1612, 1633, 3462, 3467, 3480, 3502, 3511, 3511, 3519, 3525], "ζ = 1/2*": [69, 72, 80, 109, 112, 123, 144, 154, 156, 162, 169, 183, 197, 205, 210, 213, 222, 226, 235, 237, 244, 246, 247, 249, 255, 291, 295, 312, 349, 357, 380, 391, 397, 398, 405, 415, 423, 434, 443, 506, 512, 526, 533, 537, 545, 554, 565, 566, 572, 664, 666, 766, 773, 811, 832, 854, 870, 876, 886, 984, 986, 1002, 1002, 1008, 1012, 1018, 1027, 1110, 1129, 1599, 1601, 1619, 1620, 3464, 3468, 3479, 3492, 3510, 3512, 3516, 3539], "ζ = 1": [53, 53, 80, 80, 108, 118, 136, 144, 144, 151, 155, 188, 188, 210, 210, 214, 214, 230, 233, 239, 239, 255, 260, 270, 270, 271, 277, 301, 301, 319, 361, 388, 395, 395, 426, 426, 433, 433, 440, 508, 521, 521, 537, 545, 545, 566, 570, 570, 606, 644, 681, 768, 768, 776, 855, 863, 867, 867, 891, 973, 988, 999, 1006, 1006, 1009, 1014, 1014, 1040, 1149, 1599, 1599, 1611, 1633, 3468, 3468, 3471, 3505, 3510, 3510, 3513, 3597]}, "(ζ, ζ, 0)": {"ζ = 0": [0, 0, 0, 95, 101, 101, 117, 117, 145, 148, 194, 194, 194, 207, 207, 214, 224, 234, 234, 235, 236, 236, 252, 261, 261, 279, 287, 301, 306, 311, 366, 380, 391, 404, 424, 424, 439, 450, 500, 505, 511, 511, 522, 544, 552, 555, 574, 577, 577, 633, 669, 769, 777, 788, 842, 855, 867, 867, 897, 974, 989, 1000, 1007, 1010, 1011, 1011, 1032, 1111, 1118, 1599, 1602, 1612, 1633, 3462, 3467, 3480, 3502, 3511, 3511, 3519, 3525], "ζ = 1/4*": [51, 53, 78, 113, 115, 135, 141, 147, 157, 170, 176, 185, 185, 210, 211, 214, 219, 231, 232, 237, 239, 247, 250, 255, 271, 281, 305, 305, 312, 335, 380, 392, 392, 398, 410, 417, 438, 442, 486, 505, 508, 517, 531, 534, 538, 562, 563, 567, 570, 650, 669, 760, 784, 805, 831, 855, 868, 873, 890, 980, 988, 991, 1004, 1008, 1020, 1023, 1027, 1120, 1127, 1599, 1602, 1614, 1625, 3462, 3469, 3479, 3493, 3510, 3511, 3519, 3528], "ζ = 1/2": [61, 86, 104, 110, 116, 126, 138, 151, 174, 178, 182, 184, 200, 203, 204, 224, 228, 230, 238, 240, 241, 253, 253, 269, 269, 318, 333, 334, 336, 336, 363, 365, 380, 394, 398, 431, 436, 442, 448, 509, 515, 525, 529, 529, 542, 547, 562, 567, 569, 665, 668, 753, 806, 807, 820, 863, 866, 874, 885, 990, 990, 991, 991, 1014, 1017, 1019, 1022, 1126, 1142, 1599, 1602, 1616, 1618, 3465, 3468, 3476, 3487, 3510, 3513, 3518, 3530]}, "(0, 0, ζ)": {"ζ = 0": [0, 0, 0, 95, 101, 101, 117, 117, 145, 148, 194, 194, 203, 207, 207, 214, 224, 234, 234, 235, 235, 236, 261, 261, 268, 279, 301, 301, 301, 311, 370, 380, 391, 391, 424, 424, 439, 439, 450, 500, 511, 511, 544, 544, 555, 574, 577, 577, 585, 633, 691, 769, 769, 788, 842, 855, 867, 867, 898, 974, 989, 1000, 1007, 1007, 1011, 1011, 1015, 1032, 1150, 1599, 1599, 1612, 1633, 3462, 3467, 3467, 3502, 3511, 3511, 3525, 3613], "ζ = 1/2*": [33, 33, 78, 92, 92, 100, 130, 130, 140, 142, 184, 193, 193, 205, 205, 226, 227, 227, 235, 235, 236, 236, 264, 266, 266, 278, 290, 301, 301, 314, 364, 385, 393, 393, 425, 425, 436, 436, 445, 504, 516, 516, 545, 545, 545, 570, 574, 574, 597, 638, 686, 769, 769, 782, 848, 859, 867, 867, 895, 973, 988, 1000, 1006, 1006, 1012, 1013, 1013, 1037, 1150, 1599, 1599, 1612, 1633, 3466, 3467, 3467, 3503, 3511, 3511, 3520, 3605], "ζ = 1": [53, 53, 80, 80, 108, 118, 136, 144, 144, 151, 155, 188, 188, 210, 210, 214, 214, 230, 233, 239, 239, 255, 260, 270, 270, 271, 277, 301, 301, 319, 361, 388, 395, 395, 426, 426, 433, 433, 440, 508, 521, 521, 537, 545, 545, 566, 570, 570, 606, 644, 681, 768, 768, 776, 855, 863, 867, 867, 891, 973, 988, 999, 1006, 1006, 1009, 1014, 1014, 1040, 1149, 1599, 1599, 1611, 1633, 3468, 3468, 3471, 3505, 3510, 3510, 3513, 3597]}}, "density_of_states": {"bin_width_cm-1": 200, "percent_of_modes": [16, 26, 19, 5, 11, 8, 0, 1, 4, 0, 0, 0, 0, 0, 0, 0, 0, 10, 0]}, "mean_frequency_cm-1": 838, "mean_frequency_by_element_cm-1": {"Ni": 211, "V": 361, "H": 1710, "P": 637, "O": 482}, "debye_temperature_of_the_mean_frequency_K": 1609, "widest_gap_cm-1": 1829, "branch_groups": [{"branches": 49, "range_cm-1": [0, 606], "kinetic_energy_percent": {"O": 66, "V": 11, "H": 10}}, {"branches": 2, "range_cm-1": [633, 691], "kinetic_energy_percent": {"O": 71, "P": 17}}, {"branches": 7, "range_cm-1": [753, 877], "kinetic_energy_percent": {"H": 91}}, {"branches": 1, "range_cm-1": [885, 898], "kinetic_energy_percent": {"H": 91}}, {"branches": 10, "range_cm-1": [973, 1150], "kinetic_energy_percent": {"O": 69, "P": 24}}, {"branches": 2, "range_cm-1": [1599, 1602], "kinetic_energy_percent": {"H": 93}}, {"branches": 2, "range_cm-1": [1611, 1633], "kinetic_energy_percent": {"H": 93}}, {"branches": 8, "range_cm-1": [3462, 3613], "kinetic_energy_percent": {"H": 94}}], "zero_point_energy_meV_per_atom": 155.9, "vibrational_free_energy_meV_per_atom": {"50 K": 156, "100 K": 155, "200 K": 149, "298 K": 138, "600 K": 77, "1000 K": -49}, "vibrational_entropy_J_per_K_mol_atoms": {"50 K": 0.8, "100 K": 3.0, "200 K": 8.4, "298 K": 13.3, "600 K": 24.8, "1000 K": 35.1}, "isochoric_heat_capacity_J_per_K_mol_atoms": {"50 K": 1.7, "100 K": 5.2, "200 K": 10.5, "298 K": 13.9, "600 K": 18.9, "1000 K": 21.3}, "isochoric_specific_heat_at_298_K_J_per_g_K": 0.823, "mean_on_site_force_constant_N_per_m": {"Ni": 217, "V": 573, "H": 268, "P": 988, "O": 410}, "rms_displacement_along_one_axis_at_298_K_Å": {"Ni": 0.101, "V": 0.071, "H": 0.175, "P": 0.074, "O": 0.107}, "rms_displacement_along_one_axis_at_0_K_Å": {"Ni": 0.046, "V": 0.038, "H": 0.139, "P": 0.04, "O": 0.062}, "rms_displacement_by_axis_at_298_K_Å": {"Ni": {"c": 0.08, "perpendicular to c": 0.111}, "V": {"c": 0.076, "perpendicular to c": 0.068}, "H": {"c": 0.161, "perpendicular to c": 0.182}, "P": {"c": 0.088, "perpendicular to c": 0.066}, "O": {"c": 0.1, "perpendicular to c": 0.11}}}, "structure": {"cell": {"a": 6.242, "c": 13.286}, "sites": [["Ni", "2a", 0, 0, 0], ["V", "4e", 0, 0, 0.2758], ["H", "16i", 0.1505, 0.3177, 0.4405], ["P", "4d", 0, 0.5, 0.25], ["O", "4e", 0, 0, 0.1551], ["O", "8h", 0.2005, 0.7407, 0], ["O", "16i", 0.0257, 0.3026, 0.3184]], "relaxed_in": "r²SCAN+U (U = 2.4 eV on Ni and 1 eV on V)", "starting_structure": "a calculated one from the Materials Project"}, "ground_state": {"method": "r²SCAN+U", "program": "dft", "energy_above_hull_meV_per_atom": 0, "magnetic_order": "ferromagnetic", "kind_of_order_is_decided_in_this_method": false}, "notes_on_the_results": {"notes": ["The zone's boundary is listed only where a wave doubles the cell. The softest mode there has 47% of its kinetic energy on O, 32% on V and 21% on P, and moves the atoms mostly perpendicular to c.", "The forces are those of its calculated ferromagnetic order at 0 K.", "The remaining notes are on the crystal's structure and ground state.", "The magnetic order is undecided, since the lowest states are too close to rank with confidence.", "The gap depends on the order: in r²SCAN+U and on the same k-points, another state, with opposed spins and no net moment, has a gap that is 0.20 eV wider."]}, "run_times": {"this_property": ["r²SCAN+U single point, 102 runs (spin-polarised): from 11 s (27 atoms, 128 k-points) to 2.4 min (54 atoms, 64 k-points) on 16 vCPUs, summing to 2.0 h.", "PBEsol+U single point, 2 runs (27 atoms, 32 k-points, spin-polarised): 12 s each on 4 vCPUs (AMD EPYC).", "PBEsol+U single point (27 atoms, 144 k-points, spin-polarised): 11 s on 16 vCPUs (AMD EPYC).", "PBEsol+U search for the lowest filling of the orbitals (27 atoms, 16 k-points, spin-polarised, light settings): 33 s on 4 vCPUs (AMD EPYC).", "PBEsol+U relaxation (27 atoms, 32 k-points, spin-polarised, 7 steps): 14 s on 16 vCPUs (AMD EPYC).", "PBEsol+U single point with band energies, 2 runs (27 atoms, 144 k-points, spin-polarised): 14 s (bands at 49 k-points) and 14 s (bands at 27 k-points) on 16 vCPUs (AMD EPYC).", "PBEsol+U DFPT permittivity and Born charges with their ground state (27 atoms, 75 k-points, further k-points of its own for the field's response, spin-polarised): 50 s on 16 vCPUs (AMD EPYC).", "phonopy, phonon spectrum and thermal properties from given force constants (27 atoms): 12 s on 4 vCPUs (AMD EPYC).", "phonopy, phonon density of states from given force constants (27 atoms): 6 s on 4 vCPUs (AMD EPYC).", "phonopy, phonon dispersion from given force constants (27 atoms): 2 s on 4 vCPUs (AMD EPYC).", "Together these used 33 vCPU-hours."]}}